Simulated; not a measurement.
{"formula": "MgHgSi2P4", "space_group": "I-4", "property": "Seebeck coefficient against doping and temperature", "of": {"carriers": "electrons"}, "method": {"name": "Boltzmann equation at a constant relaxation time, on r²SCAN's bands with spin–orbit coupling", "program": "The DFT code and BoltzTraP2 26.3.1"}, "notes": ["BoltzTraP2 interpolated the bands from 465 k-points that symmetry leaves distinct, and misses further points near the edges by about 1 meV.", "Each mass is that of one parabolic band with as many electrons and the same conductivity or Seebeck coefficient.", "The values without an axis are for grains of all orientations side by side.", "While one sign of carrier conducts, the coefficient depends on how the relaxation time changes with energy, and not on its length. The second set of values has scattering in proportion to the density of states, which in doped crystals missed measurements by more, nearly always falling short, and sometimes had the wrong sign.", "Doping only moves the Fermi level in the static crystal's bands, which is crude at 10²¹ per cm³. Phonon drag and polarons are left out, and whether the crystal can be so doped or so heated isn't calculated.", "The remaining notes are on the crystal's structure and ground state.", "The gap in r²SCAN is typically 20 to 30% too narrow, by our tests."], "caution": "Some of these results are doubtful; see the notes after them.", "values": {"net_doping_per_cm3": [1e+18, 1e+19, 1e+20, 1e+21], "seebeck_coefficient_microvolt_per_K": {"300 K": [-402, -214, -100, -43], "600 K": [-542, -350, -196, -85], "900 K": [-639, -443, -263, -120]}, "seebeck_coefficient_with_scattering_by_density_of_states_microvolt_per_K": {"300 K": [-341, -158, -28, -16], "600 K": [-440, -247, -84, -26], "900 K": [-511, -315, -138, -40]}, "seebeck_coefficient_by_axis_microvolt_per_K": {"a": {"300 K": [-405, -216, -93, -42], "600 K": [-535, -342, -186, -85], "900 K": [-630, -434, -256, -121]}, "c": {"300 K": [-387, -205, -131, -46], "600 K": [-573, -382, -231, -85], "900 K": [-669, -473, -288, -117]}}, "conductivity_over_relaxation_time_1e18_per_ohm_m_s": {"300 K": [0.078, 0.75, 6.5, 61], "600 K": [0.069, 0.69, 6.6, 58], "900 K": [0.064, 0.64, 6.3, 54]}, "conductivity_over_relaxation_time_by_axis_1e18_per_ohm_m_s": {"a": {"300 K": [0.096, 0.93, 8.0, 65], "600 K": [0.084, 0.83, 7.8, 63], "900 K": [0.075, 0.75, 7.2, 60]}, "c": {"300 K": [0.041, 0.38, 3.5, 53], "600 K": [0.039, 0.39, 4.2, 49], "900 K": [0.042, 0.43, 4.4, 44]}}, "undoped_seebeck_coefficient_microvolt_per_K": {"900 K": -523}, "undoped_seebeck_coefficient_with_scattering_by_density_of_states_microvolt_per_K": {"900 K": -964}, "undoped_seebeck_coefficient_by_axis_microvolt_per_K": {"a": {"900 K": -569}, "c": {"900 K": -378}}, "undoped_conductivity_over_relaxation_time_1e18_per_ohm_m_s": {"900 K": 0.0002}, "undoped_conductivity_over_relaxation_time_by_axis_1e18_per_ohm_m_s": {"a": {"900 K": 0.00023}, "c": {"900 K": 0.00015}}, "undoped_carriers_of_each_sign_per_cm3": {"900 K": 2400000000000000.0}, "fermi_level_above_the_conduction_band_bottom_eV": {"300 K": [-0.06, 0.01, 0.13, 0.36], "600 K": [-0.18, -0.05, 0.1, 0.34], "900 K": [-0.33, -0.15, 0.04, 0.32]}, "conductivity_mass_in_electron_masses": {"300 K": [0.36, 0.38, 0.43, 0.46], "600 K": [0.41, 0.41, 0.43, 0.48], "900 K": [0.44, 0.44, 0.45, 0.52]}, "seebeck_mass_in_electron_masses": {"300 K": [0.49, 0.5, 0.77, 1.5], "600 K": [0.73, 0.76, 1.0, 1.5], "900 K": [1.0, 1.0, 1.2, 1.5]}, "highest_power_factor_over_relaxation_time_1e10_W_per_m_K2_s": {"300 K": 15, "600 K": 44, "900 K": 79}, "doping_at_that_power_factor_per_cm3": {"300 K": 4e+20, "600 K": 6e+20, "900 K": 9e+20}, "seebeck_coefficient_at_that_power_factor_microvolt_per_K": {"300 K": -75, "600 K": -108, "900 K": -128}, "with_a_coefficient_of_at_least_100_microvolt_per_K": {"highest_power_factor_over_relaxation_time_1e10_W_per_m_K2_s": {"300 K": 6.3}, "doping_at_that_power_factor_per_cm3": {"300 K": 1e+20}, "seebeck_coefficient_at_that_power_factor_microvolt_per_K": {"300 K": -100}}, "gap_of_these_bands_eV": 1.79}, "structure": {"cell": {"a": 5.675, "c": 10.427}, "sites": [["Mg", "2a", 0, 0, 0], ["Hg", "2c", 0, 0.5, 0.25], ["Si", "2b", 0, 0, 0.5], ["Si", "2d", 0, 0.5, 0.75], ["P", "8g", 0.2064, 0.7467, 0.6231]], "relaxed_in": "r²SCAN", "starting_structure": "a calculated one from the Open Quantum Materials Database"}, "ground_state": {"method": "r²SCAN", "program": "dft", "energy_above_hull_meV_per_atom": 0, "magnetic_order": "none"}, "notes_on_the_results": {"notes": ["The bands have a gap of 1.79 eV, against a gap of 1.80 eV without spin–orbit coupling.", "Within 0.3 eV of their bottom, the conduction bands have minima at a point near k = (0, 0, 0.14) (2 valleys), at Γ (one valley, 0.15 eV higher), at the zone-boundary point k = (0.5, 0.5, 0) (2 valleys, with one spin, 0.16 eV higher), at a point near k = (0.19, 0, 1) (4 valleys, with one spin, 0.16 eV higher) and further off at other points. Here k is in the reciprocal axes of the conventional cell. Valleys with a barrier of under 15 meV between them count as one. Where the coupling parts the spins, a valley that is named for a point may lie beside it.", "The undoped values hang on the gap, and the coefficient above all on the assumption that electrons and holes have the same relaxation time. At 900 K they hold only for a perfect crystal, since a real one's defects can outnumber so few carriers. At 900 K the coefficient can be tens of μV/K off, since the sums count no state over 18 kT from the Fermi level. At 300 and 600 K the gap is too wide for the sums to give them.", "The highest power factor is sought among the dopings of 10¹⁷ to 10²¹ per cm³ that give the coefficient the carriers' own sign, and leave the Fermi level within 0.5 eV of the gap. At 300 K its coefficient is under 100 μV/K in size, so the carriers' own conduction of heat would leave a poor thermoelectric."], "on_the_method": {"known_error": "In our only tests with gaps over 1 eV in r²SCAN, on three oxides and TiCoSb, whose gaps reach 2.2 eV, it fell short of all 14 measured coefficients, typically by a third."}}, "run_times": {"this_property": ["r²SCAN+SOC single point with band energies, 3 runs (8 atoms, 4×4×4 k-mesh): from 14 s (bands at 39 k-points) to 43 s (bands at 198 k-points) on 16 vCPUs (AMD EPYC), summing to 83 s.", "BoltzTraP2, band interpolation and Boltzmann transport (8 atoms, 18 bands, 465 irreducible k-points): 7 s on 4 vCPUs (Intel Xeon).", "BoltzTraP2, band interpolation and search for valleys (8 atoms, 18 bands, 465 irreducible k-points): 4 s on 4 vCPUs (Intel Xeon).", "Together these used 23 vCPU-minutes."]}}